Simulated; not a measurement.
{"formula": "Sc4NIBr4", "space_group": "C2/m", "property": "orbital make-up of the electronic states", "method": {"name": "r²SCAN+rVV10, with Löwdin's projections of the states", "program": "our DFT code", "known_error": "In our tests on 61 crystals, our DFT code and VASP agreed within 0.05 eV on a centre and 1 point on a share nine times in ten, but another choice of orbitals often changes a share by 10 to 60% of itself, and typically moves a centre by 0.1 eV, or by 0.3 for an early metal's d and 0.7 for a metal's p."}, "notes": ["Our DFT code projects the states on free atoms' orbitals, made orthogonal by Löwdin's method, and our own script averages over energy, so counts and shares are approximate.", "A shell's centre is the mean energy of the middle 80% of its filled states, over all its element's atoms, and its marks are the means around their 10% and 90% points. Its count includes its share of the bonds, so a formally empty shell has one too.", "What a shell has below the lowest energy that is counted, as in the 2s bands of N, O and F, is left out, so its count can be short.", "Energies are from the Fermi level, and states are counted down to −12 eV. A shell may have gaps between its marks, so its centre is a mean and needn't be a level. Weight in a distant band can pull a mark far out, and the centre too.", "Densities of states are of both spins, and are converged to about 5%, except beside narrow peaks and in dips. Those at the Fermi level are averaged over about 0.1 eV, so beside a steep edge they take in its tail.", "The rest of the states lies in shells that aren't named, such as most elements' outer s, or in no orbital, as between the atoms. Most metals' empty p shells aren't projected on, so their neighbours' counts and shares take in part of that weight.", "The d shell of Sc is wide enough to take in part of the neighbours' states, so its weight in the filled states and at the Fermi level can be too high.", "These states are calculated without spin–orbit coupling, which would split Br 4p and I 5p."], "caution": "The crystal's structure or ground state is in some doubt; see the notes after the results.", "structure": {"cell": {"a": 16.649, "b": 3.606, "c": 7.849, "beta": 103.6}, "sites": [["Sc", "4i", 0.132, 0, 0.0657], ["Sc", "4i", 0.5006, 0, 0.1838], ["N", "2a", 0, 0, 0], ["I", "2c", 0, 0, 0.5], ["Br", "4i", 0.3326, 0, 0.1647], ["Br", "4i", 0.3334, 0, 0.6734]], "relaxed_in": "r²SCAN+rVV10", "starting_structure": "a calculated one from the Open Quantum Materials Database"}, "values": {"filled_shells": {"Sc 3d": {"electrons_per_atom": 1.8, "centre_eV": -2.82, "lower_mark_eV": -6.2, "upper_mark_eV": -0.3}, "N 2p": {"electrons_per_atom": 4.2, "centre_eV": -4.77, "lower_mark_eV": -5.7, "upper_mark_eV": -4.4}, "I 5p": {"electrons_per_atom": 5.4, "centre_eV": -4.44, "lower_mark_eV": -6.5, "upper_mark_eV": -3.1}, "Br 4p": {"electrons_per_atom": 5.3, "centre_eV": -5.65, "lower_mark_eV": -6.9, "upper_mark_eV": -4.5}}, "states_at_the_fermi_level_per_eV_per_atom": 0.1, "mean_states_per_eV_per_atom_in_ranges_from_the_fermi_level": {"−1.5 to 0 eV": 0.27, "−0.3 to 0 eV": 0.2, "0 to 0.3 eV": 0.17, "0 to 1.5 eV": 0.54}, "shares_at_the_fermi_level_percent": {"Sc 3d": 90, "Br 4p": 3, "I 5p": 1, "N 2p": 1, "the rest": 5}, "states_at_the_fermi_level_per_eV_per_atom_of_its_element": {"Sc 3d": 0.23, "N 2p": 0.008, "I 5p": 0.013, "Br 4p": 0.007}}, "ground_state": {"method": "r²SCAN+rVV10", "program": "our DFT code", "energy_above_hull_meV_per_atom": 23, "magnetic_order": "none"}, "notes_on_the_results": {"notes": ["Within 1.5 eV of the Fermi level the density of states, per eV and atom and averaged over about 0.1 eV, is highest (1.24) at the upper end of that range. Unaveraged, it is under 0.002, as in a gap or a very light band, from about −2.38 to −1.22 eV.", "The remaining notes are on the crystal's structure and ground state.", "The crystal's strongest bonds, judged by their lengths, formed layers before its relaxation, and now form a three-dimensional network.", "The ground state's bands, in r²SCAN+rVV10, touch or overlap only slightly, and that functional can close a real gap."]}, "run_times": {"this_property": ["Our DFT code, r²SCAN+rVV10 single point with density of states (10 atoms, 500 k-points, 3,249-point k-mesh for the density of states): 1.9 min on 16 vCPUs (Intel Xeon)."]}}